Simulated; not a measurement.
{"material": "Ce(111) on B-ended TiB₂(0001) (aluminium diboride structure)", "family": "metal films on borides", "design": {"metal": "Ce(111)", "substrate": "TiB2(0001):B"}, "interface": "Ce(111) on B-ended TiB₂(0001) (aluminium diboride structure)", "metal_structure": "fcc", "model": "A clean film on a clean face, at 0 K. It is strained to a common cell with at least six of its atoms to a layer, and never to a smaller one or a multiple of that, even where the two lattices match, so it usually meets the face at many different sites. The work of adhesion is the work to part them, or twice the metal's surface energy if that is less. The contact angle follows from it by the Young–Dupré equation.", "method": "r²SCAN+rVV10 with PAW at 450 eV, in the DFT code. The learned potential PET-MAD searched for the face's reconstruction and the film's placing, and DFT relaxed the lowest that it found, with the ceramic's lower half held and the film's outer layers rigid. There is no dipole correction. Each material's crystal and surface energy, and an insulator's band edges, were calculated once beforehand, and aren't among this design's timed runs.", "check_against_measurements": {"summary": "The work of adhesion was compared with published wetting, mostly read at second hand (Samsonov 1973, Passerone 2006 and 2007, and others). Nearly all is of liquid drops, whose works were divided by 0.78, the median ratio of the liquids' measured tensions to the calculated surface energies. On 18 pairs, changes were 1.21 J/m² off, against 1.36 for predicting none. All 18 were calculated to wet fully, though 13 were measured at over 90°, perhaps on oxidised faces. Each value is then twice the metal's surface energy, whatever the substrate. With one disputed pair, Cu on TiB₂, the method is no better than predicting no change. The height is unchecked. Those pairs are all on TiB₂, ZrB₂ and HfB₂, so the other borides are unchecked, as are films of Sb, Bi and compounds.", "properties": {"work of adhesion": {"bar": "missed, with an error in a change of 1.21 J/m² where at most 0.45 was allowed, and 55% of signs right where 80% were needed", "least_change_taken_as_resolved": "1.3 J/m²"}}}, "known_limit": "The work to part is the strained film's, while the metal's surface energy is the unstrained one. The contact angle, the cap on the work of adhesion and any interface energy therefore mix the two, and may be biased where the strain changes the film's area by over 5%, as it does in this cell. The size of that bias wasn't calculated.", "caution": "Some of these results are doubtful; see the notes after them.", "work_of_adhesion_J_per_m2": 2.87, "work_to_part_J_per_m2": 4.94, "work_to_part_before_sides_relax_J_per_m2": 5.64, "work_to_part_by_PET_MAD_J_per_m2": 4.47, "given_back_as_sides_relax_J_per_m2": {"film": 0.57, "ceramic": 0.13}, "contact_angle_degrees": 0, "metal_surface_energy_J_per_m2": 1.44, "ceramic_surface_energy_mean_of_both_faces_J_per_m2": 4.68, "first_layer_above_highest_ceramic_atom_angstrom": 2.02, "first_layer_to_nearest_ceramic_atom": {"Ce–Ti": {"least_angstrom": 3.62, "mean_angstrom": 3.68, "film_atoms": 7, "film_atoms_near_the_least": 7, "near_means_within_angstrom": 0.35}, "Ce–B": {"least_angstrom": 2.59, "mean_angstrom": 2.64, "film_atoms": 7, "film_atoms_near_the_least": 7, "near_means_within_angstrom": 0.35}}, "in_the_top_angstrom_of_a_cell_of_the_bare_face": "2 B", "area_angstrom2": 71.2, "film_principal_strains": [0.049, 0.049], "angle_as_laid_between_film_shortest_in_plane_bond_and_face_shortest_repeat_degrees": 19.1, "k_mesh": [3, 3, 1], "structure_relaxed_by_PET_MAD": {"cell_angstrom": [[9.068, 0.0, 0.0], [-4.534, 7.853, 0.0], [0.0, 0.0, 29.052]], "elements": ["Ti", "Ti", "Ti", "Ti", "Ti", "Ti", "Ti", "Ti", "Ti", "B", "B", "B", "B", "B", "B", "B", "B", "B", "B", "B", "B", "B", "B", "B", "B", "B", "B", "Ti", "Ti", "Ti", "Ti", "Ti", "Ti", "Ti", "Ti", "Ti", "B", "B", "B", "B", "B", "B", "B", "B", "B", "B", "B", "B", "B", "B", "B", "B", "B", "B", "Ti", "Ti", "Ti", "Ti", "Ti", "Ti", "Ti", "Ti", "Ti", "B", "B", "B", "B", "B", "B", "B", "B", "B", "B", "B", "B", "B", "B", "B", "B", "B", "B", "Ce", "Ce", "Ce", "Ce", "Ce", "Ce", "Ce", "Ce", "Ce", "Ce", "Ce", "Ce", "Ce", "Ce", "Ce", "Ce", "Ce", "Ce", "Ce", "Ce", "Ce", "Ce", "Ce", "Ce", "Ce", "Ce", "Ce", "Ce"], "positions_angstrom": [[0.0, 0.0, 5.5], [-1.511, 2.618, 5.5], [-3.022, 5.235, 5.5], [3.023, 0.0, 5.5], [1.512, 2.618, 5.5], [0.0, 5.235, 5.5], [6.045, 0.0, 5.5], [4.534, 2.618, 5.5], [3.023, 5.235, 5.5], [0.0, 1.745, 7.03], [-1.511, 4.363, 7.03], [-3.022, 6.98, 7.03], [3.023, 1.745, 7.03], [1.511, 4.363, 7.03], [0.0, 6.98, 7.03], [6.045, 1.745, 7.03], [4.534, 4.363, 7.03], [3.023, 6.98, 7.03], [1.511, 0.873, 7.03], [0.0, 3.49, 7.03], [-1.511, 6.108, 7.03], [4.534, 0.873, 7.03], [3.023, 3.49, 7.03], [1.511, 6.108, 7.03], [7.556, 0.873, 7.03], [6.045, 3.49, 7.03], [4.534, 6.108, 7.03], [0.0, 0.0, 8.648], [-1.511, 2.618, 8.648], [-3.022, 5.235, 8.648], [3.022, 0.0, 8.648], [1.511, 2.618, 8.648], [0.0, 5.235, 8.648], [6.045, 0.0, 8.648], [4.534, 2.618, 8.648], [3.022, 5.235, 8.648], [0.003, 1.747, 10.258], [-1.51, 4.362, 10.264], [-3.018, 6.977, 10.259], [3.024, 1.747, 10.263], [1.512, 4.362, 10.265], [-0.001, 6.977, 10.259], [6.046, 1.747, 10.257], [4.536, 4.362, 10.264], [3.024, 6.977, 10.251], [1.516, 0.876, 10.258], [0.002, 3.49, 10.263], [-1.51, 6.106, 10.262], [4.532, 0.876, 10.259], [3.024, 3.49, 10.264], [1.511, 6.105, 10.258], [7.558, 0.875, 10.249], [6.046, 3.49, 10.263], [4.536, 6.105, 10.257], [0.012, -0.001, 11.853], [-1.508, 2.626, 11.891], [-3.018, 5.227, 11.902], [3.026, -0.001, 11.888], [1.516, 2.627, 11.905], [0.001, 5.227, 11.906], [6.04, -0.002, 11.855], [4.533, 2.625, 11.902], [3.023, 5.227, 11.893], [0.004, 1.72, 13.446], [-1.51, 4.34, 13.537], [-3.028, 6.99, 13.474], [3.03, 1.747, 13.487], [1.513, 4.378, 13.537], [0.013, 6.989, 13.477], [6.05, 1.719, 13.445], [4.533, 4.379, 13.52], [3.026, 7.003, 13.392], [1.509, 0.864, 13.471], [0.0, 3.475, 13.522], [-1.509, 6.108, 13.496], [4.551, 0.866, 13.476], [3.023, 3.511, 13.539], [1.517, 6.131, 13.459], [7.562, 0.849, 13.383], [6.051, 3.471, 13.519], [4.538, 6.133, 13.445], [9.068, 5.329, 15.599], [4.574, 2.582, 15.583], [10.553, 2.498, 15.588], [6.009, 5.307, 15.576], [12.105, 5.655, 15.558], [3.031, 10.056, 15.541], [7.573, 7.869, 15.521], [10.299, 4.015, 17.916], [6.984, 2.861, 18.193], [12.652, 1.675, 18.698], [7.481, 6.161, 18.739], [3.986, 5.134, 18.258], [4.604, 8.248, 18.134], [10.776, 7.651, 18.117], [11.968, 3.648, 20.884], [8.73, 2.526, 20.884], [5.491, 1.404, 20.884], [9.377, 5.892, 20.884], [6.139, 4.77, 20.884], [6.787, 8.135, 20.884], [3.548, 7.014, 20.884], [8.082, 4.396, 23.552], [4.844, 3.274, 23.552], [10.673, 2.152, 23.552], [5.491, 6.64, 23.552], [11.32, 5.518, 23.552], [2.9, 8.883, 23.552], [8.73, 7.761, 23.552]]}, "structure_relaxed_by_DFT": {"cell_angstrom": [[9.068, 0.0, 0.0], [-4.534, 7.853, 0.0], [0.0, 0.0, 29.052]], "elements": ["Ti", "Ti", "Ti", "Ti", "Ti", "Ti", "Ti", "Ti", "Ti", "B", "B", "B", "B", "B", "B", "B", "B", "B", "B", "B", "B", "B", "B", "B", "B", "B", "B", "Ti", "Ti", "Ti", "Ti", "Ti", "Ti", "Ti", "Ti", "Ti", "B", "B", "B", "B", "B", "B", "B", "B", "B", "B", "B", "B", "B", "B", "B", "B", "B", "B", "Ti", "Ti", "Ti", "Ti", "Ti", "Ti", "Ti", "Ti", "Ti", "B", "B", "B", "B", "B", "B", "B", "B", "B", "B", "B", "B", "B", "B", "B", "B", "B", "B", "Ce", "Ce", "Ce", "Ce", "Ce", "Ce", "Ce", "Ce", "Ce", "Ce", "Ce", "Ce", "Ce", "Ce", "Ce", "Ce", "Ce", "Ce", "Ce", "Ce", "Ce", "Ce", "Ce", "Ce", "Ce", "Ce", "Ce", "Ce"], "positions_angstrom": [[0.0, 0.0, 5.5], [-1.511, 2.618, 5.5], [-3.022, 5.235, 5.5], [3.023, 0.0, 5.5], [1.512, 2.618, 5.5], [0.0, 5.235, 5.5], [6.045, 0.0, 5.5], [4.534, 2.618, 5.5], [3.023, 5.235, 5.5], [0.0, 1.745, 7.03], [-1.511, 4.363, 7.03], [-3.022, 6.98, 7.03], [3.023, 1.745, 7.03], [1.511, 4.363, 7.03], [0.0, 6.98, 7.03], [6.045, 1.745, 7.03], [4.534, 4.363, 7.03], [3.023, 6.98, 7.03], [1.511, 0.873, 7.03], [0.0, 3.49, 7.03], [-1.511, 6.108, 7.03], [4.534, 0.873, 7.03], [3.023, 3.49, 7.03], [1.511, 6.108, 7.03], [7.556, 0.873, 7.03], [6.045, 3.49, 7.03], [4.534, 6.108, 7.03], [0.0, 0.0, 8.648], [-1.511, 2.618, 8.648], [-3.022, 5.235, 8.648], [3.022, 0.0, 8.648], [1.511, 2.618, 8.648], [0.0, 5.235, 8.648], [6.045, 0.0, 8.648], [4.534, 2.618, 8.648], [3.022, 5.235, 8.648], [-0.001, 1.749, 10.255], [-1.514, 4.363, 10.265], [-3.023, 6.979, 10.256], [3.02, 1.749, 10.262], [1.509, 4.363, 10.264], [-0.003, 6.979, 10.256], [6.042, 1.749, 10.256], [4.532, 4.362, 10.264], [3.02, 6.978, 10.252], [1.51, 0.876, 10.257], [-0.002, 3.492, 10.263], [-1.513, 6.106, 10.259], [4.53, 0.876, 10.257], [3.02, 3.491, 10.266], [1.509, 6.106, 10.256], [7.554, 0.876, 10.252], [6.042, 3.491, 10.263], [4.532, 6.106, 10.255], [-0.003, 0.004, 11.835], [-1.517, 2.625, 11.879], [-3.028, 5.23, 11.881], [3.02, 0.002, 11.868], [1.507, 2.626, 11.883], [-0.002, 5.23, 11.883], [6.038, 0.002, 11.837], [4.528, 2.623, 11.886], [3.019, 5.23, 11.883], [-0.013, 1.721, 13.436], [-1.516, 4.356, 13.517], [-3.041, 6.995, 13.429], [3.018, 1.748, 13.482], [1.508, 4.365, 13.519], [0.008, 6.994, 13.433], [6.047, 1.72, 13.444], [4.521, 4.37, 13.516], [3.019, 7.002, 13.392], [1.496, 0.867, 13.442], [-0.008, 3.489, 13.508], [-1.515, 6.108, 13.451], [4.538, 0.865, 13.447], [3.015, 3.499, 13.538], [1.512, 6.134, 13.444], [7.551, 0.852, 13.412], [6.043, 3.488, 13.505], [4.525, 6.136, 13.431], [9.104, 5.41, 15.56], [4.648, 2.501, 15.587], [10.462, 2.428, 15.6], [6.003, 5.387, 15.54], [12.071, 5.577, 15.551], [3.044, 10.207, 15.564], [7.526, 7.8, 15.489], [10.311, 3.732, 18.138], [7.072, 2.77, 18.387], [12.99, 1.649, 18.346], [7.631, 6.107, 18.726], [4.183, 5.033, 18.295], [4.956, 8.316, 18.345], [10.964, 7.39, 18.296], [12.042, 3.563, 21.003], [8.803, 2.442, 21.003], [5.565, 1.32, 21.003], [9.451, 5.807, 21.003], [6.212, 4.685, 21.003], [6.86, 8.051, 21.003], [3.622, 6.929, 21.003], [8.155, 4.311, 23.671], [4.917, 3.189, 23.671], [10.746, 2.068, 23.671], [5.565, 6.555, 23.671], [11.394, 5.433, 23.671], [2.974, 8.798, 23.671], [8.803, 7.677, 23.671]]}, "work_of_adhesion_is_capped": "The calculated work to part is larger than the metal's own work of cohesion, so the work of adhesion is the latter. The work to part is the interface's, and a margin of under about 0.1 J/m² doesn't settle which would break first.", "notes_on_the_results": {"warnings": ["The first layer's atoms have moved sideways against one another by 1.1 Å in rms, so that layer has turned or rearranged under the rest of the film, and the results are for that structure. In PET-MAD this placing takes 4.47 J/m² to part, against a median of 4.46 for all 16."]}, "run_times": ["search of a film's placings with PET-MAD (109 atoms): 96 s on 16 vCPUs (AMD EPYC).", "r²SCAN+rVV10 relaxation of a slab, 4 runs (28 to 109 atoms): 330 to 7,348 s each on 16 vCPUs (AMD EPYC).", "r²SCAN+rVV10 relaxation of a slab, 2 runs (81 atoms): 39 to 102 s each on 16 vCPUs (AMD EPYC)."]}